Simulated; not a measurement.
{"material": "amorphous SiO₂/largely crystalline HfO₂ with an oxide layer of 75% Al and 25% Gd", "family": "dipole layers between amorphous silica and largely crystalline hafnia", "design": {"dopant": "Al", "codopant": "Gd", "share": 25}, "added_cations_1e14_per_cm2": {"Al": 5.44, "Gd": 1.81}, "method": "Learned potentials made this structure. NEP89 quenched the two films, and PET-MAD relaxed them, and then, with every mass set to 25 u, melted the middle of the stack at 5000 K, held it at 3200 K for 4.5 ps, cooled it to 1400 K in 9 ps and then to 100 K, and relaxed it. r²SCAN in VASP at 420 eV (PAW, Γ point, dipole correction) then relaxed it for up to 12 steps, towards 0.12 eV/Å. Atoms tagged 0 stayed where the potentials put them, and those tagged 2 moved as one body. A threshold shift is the vacuum step of a blank, which is the same stack with a layer of HfO₂, less this stack's. The learned potential is poor for open 4f shells, so it melted Y in place of Gd, and only the DFT relaxation tells the two apart. There Gd is trivalent, with its 4f electrons held in the core, so their levels are left out of the gap. Our DFT code has no PAW file of Eu, Gd or Yb with 4f in the core, so VASP calculated these cells. The undoped ones are our DFT code's.", "check_against_measurements": "This method missed its check: for six elements, differences between mean shifts were 0.32 V off, where 0.25 was allowed and predicting no change gives 0.44. That supports a large change's direction, and not its size. The other quantities are unchecked. Measured with Al alone, in other stacks: +40 mV for each 10¹⁴/cm² (Suarez-Segovia et al., IEEE Electron Device Letters), and +0.12 V for 0.56 nm of its oxide (Zheng et al., IEEE Transactions on Electron Devices, 2022). Measured with Gd alone, in other stacks: about −0.35 V from a cap of unknown dose, though +0.11 V without the gate's silicon overlayer (Caraveo-Frescas et al., Applied Physics Letters, 2012).", "limits": "There is no silicon channel, gate metal or fixed charge, and the layer was put at the interface by hand. The potentials have no explicit long-range electrostatics. PET-MAD's energies favour large dipoles more than r²SCAN's do, so it probably exaggerates differences between layers. The slab's free faces can set its gap. The melt's height is fixed by an assumed volume for each oxide, which the added thickness mostly repeats.", "note": "This is one small glass. Its step scatters from glass to glass by 0.6 to 1.2 V, depending on the layer, so only the mean of many is a prediction. A state's shares are of its weight inside VASP's PAW spheres, and another division would give other shares.", "zero_of_the_shifts": "The blank only adds HfO₂ to HfO₂, which should shift nothing, yet its vacuum step lies 0.26 ± 0.05 V from that of the stack with no layer, for an unknown cause. So the zero of these shifts is unsure by about that much, and those from the blank were mostly more negative than the measured ones. This layer's mean shift is negative from the blank and positive from the stack with no layer, so the calculation doesn't show which way it moves a threshold.", "threshold_shift_of_all_cells_V": {"mean": -0.094, "standard_error": 0.076, "cells": 127, "mean_from_the_stack_with_no_layer": 0.171}, "r2SCAN": {"vacuum_step_hafnia_less_silica_eV": -0.635, "slab_gap_eV": 4.467, "highest_filled_state_shares": {"O": 0.94, "Si": 0.0, "Hf": 0.06, "Al": 0.0, "Gd": 0.0}, "lowest_empty_state_shares": {"O": 0.13, "Si": 0.0, "Hf": 0.87, "Al": 0.0, "Gd": 0.0}, "threshold_shift_V": -0.113, "largest_force_left_eV_per_angstrom": 0.095, "dopants": {"Al": {"effective_coordination_number": 4.25, "oxygen_bond_angstrom": 1.784, "share_of_its_oxygens_on_Si": 0.48, "share_of_its_oxygens_on_Hf": 0.48}, "Gd": {"effective_coordination_number": 4.62, "oxygen_bond_angstrom": 2.296, "share_of_its_oxygens_on_Si": 0.75, "share_of_its_oxygens_on_Hf": 0.25}}, "Si_O_Si_bridges": 41, "oxygens_on_one_Si": 14, "O_O_bonds": 0}, "structure_from_the_learned_potentials": {"cell_angstrom": [10.5, 10.5, 28.0], "elements": "O Si Si O Si Si O O O O O O O O Si Si O Si O O Si O Si O O O O O O O O O Si Si Si Si O Si O O O O O O O O O Si Si Si O O Si O Si Si Si O O Si O Si O O O O O O O O Si O O O O Hf O Hf Hf O O Hf O O Hf O O O O O O O O O Hf O O O O Hf Hf O Hf Hf Hf O O Hf O Hf O O Hf Hf Hf O Hf O Hf Hf O Hf O O O O O O O O O O O O Hf O O Hf O O Hf Hf O O O Al O Al O Gd O Al O Gd Al O O Al O O Al O O O", "tags": "00111101010010011110101010000111100000111001111110000100010111100000100121211221211121122222111212121221122221222221121211111112212111122221121211111111111111111111", "positions_angstrom": [[3.792, 8.636, 7.547], [7.759, 6.128, 5.814], [9.786, 1.076, 9.281], [5.863, 9.198, 12.091], [10.476, 8.735, 8.8], [1.626, 10.19, 10.784], [2.529, 9.743, 5.618], [4.27, 5.057, 9.709], [0.84, 8.974, 7.422], [9.704, 7.317, 8.952], [9.82, 1.981, 7.95], [0.315, 0.647, 5.93], [0.523, 0.867, 10.364], [5.934, 2.507, 5.524], [5.158, 8.145, 8.289], [6.649, 0.093, 11.738], [0.998, 5.75, 14.049], [3.132, 1.324, 9.001], [6.215, 1.38, 12.574], [5.305, 6.587, 7.906], [1.987, 3.408, 11.263], [7.894, 6.068, 7.425], [4.34, 5.089, 11.314], [7.062, 10.428, 5.478], [6.555, 2.995, 9.565], [6.581, 5.103, 5.366], [7.075, 1.338, 7.676], [5.059, 8.904, 5.241], [7.426, 7.683, 5.405], [4.985, 8.328, 9.86], [3.443, 8.312, 12.152], [6.412, 0.423, 10.13], [7.978, 3.457, 10.214], [0.003, 4.905, 5.953], [1.467, 10.311, 6.703], [2.9, 5.617, 5.747], [6.392, 8.9, 7.546], [5.436, 4.038, 5.832], [5.055, 3.852, 11.955], [5.098, 6.476, 11.715], [8.834, 2.004, 10.22], [0.161, 3.307, 5.8], [8.515, 2.015, 5.627], [7.879, 3.59, 11.825], [2.713, 4.888, 11.611], [0.424, 3.646, 11.076], [2.723, 2.648, 9.918], [8.956, 9.346, 13.376], [6.122, 1.527, 8.96], [7.073, 1.446, 6.058], [10.377, 5.223, 7.552], [4.625, 1.343, 8.256], [3.629, 8.592, 5.912], [8.636, 4.782, 9.526], [6.535, 8.962, 5.907], [9.963, 1.967, 6.33], [4.356, 5.309, 8.171], [1.992, 2.463, 12.636], [9.2, 5.596, 5.232], [5.375, 2.831, 15.467], [3.026, 0.091, 10.075], [4.876, 8.073, 11.459], [9.454, 10.018, 8.91], [1.372, 5.433, 5.279], [4.016, 4.548, 5.16], [2.956, 5.472, 7.373], [5.168, 4.098, 7.447], [2.117, 0.875, 7.777], [9.881, 0.076, 14.047], [3.246, 7.139, 5.34], [9.157, 5.873, 8.405], [8.204, 10.262, 12.178], [4.225, 7.514, 22.84], [4.256, 0.049, 17.315], [0.727, 10.328, 22.795], [5.974, 10.0, 18.545], [2.462, 7.104, 16.761], [0.727, 3.708, 21.305], [4.227, 8.96, 21.318], [9.358, 9.39, 17.042], [5.979, 5.123, 20.823], [2.715, 5.426, 18.643], [4.442, 6.411, 18.322], [5.013, 6.154, 15.078], [4.226, 3.708, 21.307], [9.074, 6.967, 18.014], [7.319, 0.979, 18.434], [5.979, 10.373, 20.833], [0.726, 5.074, 22.78], [7.724, 10.328, 22.794], [7.729, 5.075, 22.78], [2.477, 5.122, 20.824], [6.622, 6.233, 17.059], [8.068, 8.743, 14.586], [2.591, 10.269, 18.582], [7.724, 2.27, 22.836], [1.284, 1.917, 15.479], [7.724, 7.515, 22.838], [9.587, 3.351, 14.078], [5.976, 6.37, 22.41], [8.052, 7.716, 16.33], [4.224, 2.268, 22.838], [0.727, 8.962, 21.32], [9.828, 5.005, 14.982], [1.109, 2.889, 17.413], [2.477, 2.593, 21.023], [9.477, 7.847, 21.028], [7.726, 8.961, 21.319], [9.475, 10.374, 20.838], [5.887, 4.902, 18.562], [5.976, 7.847, 21.027], [2.476, 10.374, 20.836], [9.476, 6.369, 22.41], [9.475, 1.126, 22.419], [2.476, 6.37, 22.41], [0.712, 9.32, 19.19], [9.573, 5.154, 18.72], [0.726, 2.27, 22.834], [9.02, 0.102, 18.744], [5.976, 1.123, 22.417], [0.618, 3.812, 19.189], [0.446, 7.924, 17.703], [8.04, 5.907, 15.071], [4.316, 8.888, 14.999], [2.221, 1.622, 18.412], [7.765, 4.263, 19.099], [6.294, 8.736, 16.939], [9.475, 2.595, 21.024], [4.23, 10.326, 22.792], [10.06, 1.356, 17.438], [4.227, 5.074, 22.78], [4.212, 9.168, 19.276], [3.283, 0.476, 14.316], [1.548, 9.638, 16.827], [4.663, 7.427, 16.447], [9.477, 5.122, 20.822], [5.974, 2.594, 21.024], [7.725, 3.709, 21.305], [2.477, 7.848, 21.028], [4.212, 4.0, 19.201], [0.176, 0.237, 15.894], [2.476, 1.125, 22.418], [7.721, 9.092, 19.23], [0.726, 7.514, 22.839], [10.366, 7.16, 15.873], [6.431, 5.2, 15.496], [9.786, 8.181, 12.639], [3.036, 9.354, 13.604], [3.874, 3.042, 14.96], [1.166, 7.364, 12.316], [2.371, 4.341, 17.088], [6.4, 3.107, 12.696], [5.77, 1.29, 15.545], [9.977, 2.187, 12.412], [1.526, 6.949, 15.251], [1.667, 9.989, 12.344], [1.81, 8.251, 14.182], [2.613, 2.103, 14.259], [1.015, 8.783, 10.098], [6.396, 3.656, 14.398], [4.531, 0.057, 15.576], [0.897, 6.386, 18.88], [5.794, 3.849, 16.716], [10.013, 4.333, 16.859]]}, "structure_after_r2SCAN": {"cell_angstrom": [10.5, 10.5, 28.0], "elements": "O Si Si O Si Si O O O O O O O O Si Si O Si O O Si O Si O O O O O O O O O Si Si Si Si O Si O O O O O O O O O Si Si Si O O Si O Si Si Si O O Si O Si O O O O O O O O Si O O O O Hf O Hf Hf O O Hf O O Hf O O O O O O O O O Hf O O O O Hf Hf O Hf Hf Hf O O Hf O Hf O O Hf Hf Hf O Hf O Hf Hf O Hf O O O O O O O O O O O O Hf O O Hf O O Hf Hf O O O Al O Al O Gd O Al O Gd Al O O Al O O Al O O O", "tags": "00111101010010011110101010000111100000111001111110000100010111100000100121211221211121122222111212121221122221222221121211111112212111122221121211111111111111111111", "positions_angstrom": [[3.792, 8.636, 7.547], [7.759, 6.128, 5.814], [9.749, 1.07, 9.27], [5.734, 9.242, 12.1], [10.463, 8.745, 8.794], [1.604, 10.209, 10.775], [2.529, 9.743, 5.618], [4.252, 5.102, 9.709], [0.84, 8.974, 7.422], [9.71, 7.314, 8.951], [9.82, 1.981, 7.95], [0.315, 0.647, 5.93], [0.51, 0.876, 10.304], [5.934, 2.507, 5.524], [5.158, 8.145, 8.289], [6.595, 0.071, 11.678], [0.829, 5.658, 13.906], [3.128, 1.336, 8.99], [6.263, 1.392, 12.506], [5.305, 6.587, 7.906], [1.935, 3.445, 11.172], [7.894, 6.068, 7.425], [4.29, 5.115, 11.313], [7.062, 10.428, 5.478], [6.535, 3.002, 9.537], [6.581, 5.103, 5.366], [7.075, 1.338, 7.676], [5.059, 8.904, 5.241], [7.426, 7.683, 5.405], [5.01, 8.312, 9.854], [3.302, 8.356, 11.985], [6.354, 0.402, 10.082], [7.958, 3.466, 10.186], [0.003, 4.905, 5.953], [1.467, 10.311, 6.703], [2.9, 5.617, 5.747], [6.392, 8.9, 7.546], [5.436, 4.038, 5.832], [4.984, 3.839, 11.899], [5.018, 6.505, 11.756], [8.794, 2.001, 10.204], [0.161, 3.307, 5.8], [8.515, 2.015, 5.627], [7.822, 3.649, 11.776], [2.647, 4.934, 11.552], [0.374, 3.688, 10.979], [2.7, 2.69, 9.851], [8.887, 9.271, 13.184], [6.109, 1.531, 8.945], [7.073, 1.446, 6.058], [10.377, 5.223, 7.552], [4.625, 1.343, 8.256], [3.629, 8.592, 5.912], [8.629, 4.783, 9.506], [6.535, 8.962, 5.907], [9.963, 1.967, 6.33], [4.356, 5.309, 8.171], [1.939, 2.503, 12.528], [9.2, 5.596, 5.232], [5.271, 2.846, 15.358], [3.014, 0.124, 10.084], [4.791, 8.097, 11.442], [9.421, 10.013, 8.882], [1.372, 5.433, 5.279], [4.016, 4.548, 5.16], [2.956, 5.472, 7.373], [5.168, 4.098, 7.447], [2.117, 0.875, 7.777], [9.768, 0.034, 13.852], [3.246, 7.139, 5.34], [9.157, 5.873, 8.405], [8.144, 10.141, 11.97], [3.979, 7.613, 22.561], [4.053, 0.209, 17.112], [0.481, 10.427, 22.516], [5.744, 10.132, 18.324], [2.264, 7.142, 16.623], [0.481, 3.807, 21.026], [3.981, 9.059, 21.039], [9.159, 9.44, 16.792], [5.733, 5.222, 20.544], [2.453, 5.496, 18.384], [4.195, 6.481, 18.152], [4.736, 6.166, 14.934], [3.98, 3.806, 21.028], [8.842, 7.038, 17.753], [7.112, 1.074, 18.214], [5.733, 10.472, 20.554], [0.48, 5.173, 22.501], [7.478, 10.426, 22.515], [7.483, 5.174, 22.501], [2.231, 5.221, 20.545], [6.349, 6.353, 16.87], [7.928, 8.735, 14.372], [2.361, 10.366, 18.329], [7.478, 2.369, 22.557], [1.101, 1.93, 15.242], [7.478, 7.614, 22.56], [9.398, 3.391, 13.978], [5.73, 6.469, 22.131], [7.791, 7.814, 16.142], [3.978, 2.367, 22.559], [0.481, 9.06, 21.041], [9.574, 5.092, 14.796], [0.842, 2.966, 17.151], [2.231, 2.692, 20.744], [9.231, 7.946, 20.749], [7.48, 9.06, 21.04], [9.229, 10.473, 20.559], [5.637, 5.0, 18.367], [5.73, 7.946, 20.748], [2.23, 10.473, 20.557], [9.23, 6.467, 22.131], [9.229, 1.225, 22.14], [2.23, 6.468, 22.131], [0.473, 9.407, 18.923], [9.334, 5.233, 18.47], [0.48, 2.369, 22.556], [8.797, 0.172, 18.487], [5.73, 1.221, 22.138], [0.39, 3.893, 18.921], [0.224, 7.979, 17.46], [7.792, 5.994, 14.907], [4.151, 8.916, 14.854], [1.948, 1.701, 18.14], [7.528, 4.37, 18.86], [6.058, 8.853, 16.713], [9.229, 2.694, 20.745], [3.984, 10.425, 22.513], [9.824, 1.42, 17.193], [3.981, 5.172, 22.501], [3.974, 9.246, 19.003], [3.218, 0.501, 14.151], [1.353, 9.682, 16.581], [4.446, 7.467, 16.293], [9.231, 5.221, 20.544], [5.728, 2.693, 20.745], [7.479, 3.808, 21.026], [2.231, 7.947, 20.749], [3.958, 4.08, 18.937], [-0.023, 0.277, 15.699], [2.23, 1.224, 22.139], [7.482, 9.183, 18.958], [0.48, 7.613, 22.56], [10.22, 7.148, 15.661], [6.201, 5.267, 15.333], [9.736, 8.091, 12.499], [2.882, 9.358, 13.493], [3.759, 3.038, 14.874], [1.118, 7.178, 12.15], [2.072, 4.438, 16.807], [6.359, 3.119, 12.623], [5.704, 1.31, 15.399], [9.966, 2.172, 12.391], [1.388, 6.855, 15.099], [1.573, 10.09, 12.339], [1.761, 8.106, 13.999], [2.52, 2.105, 14.144], [1.006, 8.806, 10.074], [6.268, 3.703, 14.295], [4.448, 0.084, 15.402], [0.636, 6.452, 18.644], [5.635, 3.908, 16.579], [9.743, 4.383, 16.641]]}, "run_times": ["melt and quench of 2 cells with the learned potential PET-MAD, 64 runs (164 atoms): 2,095 to 5,584 s each on 4 vCPUs (AMD EPYC, Intel Xeon).", "r²SCAN relaxation in VASP, 128 runs (164 atoms): 663 to 18,390 s each on 16 vCPUs (AMD EPYC, Intel Xeon).", "HSE06 single point in VASP, 4 runs (164 atoms): 1,049 to 1,639 s each on 16 vCPUs (AMD EPYC, Intel Xeon)."]}